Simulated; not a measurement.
{"formula": "CuNpF6", "space_group": "I4/m", "property": "band gap", "method": {"name": "HSE06, without phonons or spin–orbit coupling", "program": "dft", "known_error": "We have no test on such magnets, and in our tests on four magnetic dioxides of actinides HSE06 missed the measured gap by 0.3 eV on average."}, "notes": ["Whether the gap is direct is judged in the zone of the magnetic cell, which is twice as large as the crystal's primitive cell and folds its bands.", "Excitations within a partly filled d shell can absorb light far below this gap.", "HSE06 with spin–orbit coupling isn't set up here for magnets.", "Spin–orbit coupling, which is left out, splits a partly filled f shell, and may change this gap markedly.", "The remaining notes are on the crystal's structure and ground state.", "A partly filled 5f shell has several states in r²SCAN, and a calculation can end in one that is up to 0.1 eV per atom above the lowest, with another gap and another ranking of the magnetic orders.", "The ground state's moments on neptunium are the spins alone, without the orbital moments that spin–orbit coupling brings. The real moments on neptunium, and their order, may be quite different, or they may vanish.", "r²SCAN puts the filled 5f levels of neptunium too high and the empty ones too low, so the real gap may be much wider than r²SCAN's, as it was by 1.5 to 2 eV in our tests of three dioxides.", "The ground state's two gaps alone don't show whether spin–orbit coupling has inverted the bands.", "r²SCAN can choose the wrong magnetic order, or give one to a crystal that really has none."], "caution": "Some of these results are doubtful; see the notes after them.", "structure": {"cell": {"a": 5.666, "c": 8.693}, "sites": [["Cu", "2a", 0, 0, 0], ["Np", "2b", 0, 0, 0.5], ["F", "4e", 0, 0, 0.2567], ["F", "8h", 0.1727, 0.2908, 0]], "relaxed_in": "r²SCAN", "starting_structure": "a calculated one, made by putting other elements into a structure from the Materials Project or the Crystallography Open Database and relaxing it with the learned potential PET-OMat"}, "values": {"band_gap_eV": 3.69, "gap_type": "direct", "least_direct_gap_eV": 3.69, "band_gap_with_spin_orbit_eV": null}, "ground_state": {"method": "r²SCAN", "program": "dft", "energy_above_hull_meV_per_atom": 62, "band_gap_eV": 0.77, "band_gap_with_spin_orbit_eV": 0.51, "magnetic_order": "ferrimagnetic"}, "notes_on_the_results": {"notes": ["Both edges belong to the majority spin.", "HSE06's state is the lower of two that were found with the d or f orbitals filled differently, by 153 meV per atom.", "The remaining notes are on the crystal's structure and ground state.", "Another structure of this formula, one from OQMD in space group P-1, lies 10 meV per atom below the crystal."]}, "run_times": {"this_property": ["HSE06 single point with band energies, 2 runs (16 atoms, 32 k-points, bands at 1 k-point, spin-polarised): 1.7 to 12 min each on 16 vCPUs.", "PBEsol+U single point, 4 runs (16 atoms, 8 k-points, spin-polarised): 15 s to 3.2 min each on 4 vCPUs (Intel Xeon), summing to 6.7 min.", "PBEsol+U search for the lowest filling of the orbitals (16 atoms, 8 k-points, spin-polarised, light settings): 1.8 min on 4 vCPUs (Intel Xeon).", "Together these used 4.1 vCPU-hours."]}}